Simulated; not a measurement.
{"formula": "CuP3O8", "space_group": "C2/m", "property": "large polarons", "method": {"name": "r²SCAN, by Fröhlich's model and Feynman's solution of it, from the band masses, the Born charges and the vibrations at Γ", "program": "dft", "known_error": "In our tests on six simple semiconductors and halides, the electrons' coupling lay within 20% of the value that follows from measurements in five (listed by Devreese, arXiv:cond-mat/0004497) and was half of it in CuCl (whose measured phonon we took from memory), and holes, edges of d or f bands and compounds of Pb, Bi or Po weren't tested."}, "notes": ["Masses are in electron masses, at the polar phonons' energy from each band edge, and α is the Fröhlich coupling. The model leaves out short-range forces, which can trap a carrier whatever its α.", "Here k is in the reciprocal vectors of the cell that is given.", "The remaining notes are on the crystal's structure and ground state.", "r²SCAN binds monovalent Cu in oxides too weakly against divalent Cu and the metal, by about 0.1 eV for each Cu atom in our test against measurement. So it makes Cu₂O unstable against CuO and Cu, though the real one is stable.", "r²SCAN puts Cu's and Ag's filled d levels too high, so such a compound's gap is typically 0.8 to 1.5 eV too narrow, and can close."], "caution": "Some of these results are doubtful; see the notes after them.", "values": {"electron_frohlich_coupling": null, "electron_polaron_binding_meV": null, "electron_polaron_mass_m_e": null, "hole_frohlich_coupling": null, "hole_polaron_binding_meV": null, "hole_polaron_mass_m_e": null, "mean_longitudinal_polar_phonon_meV": null}, "structure": {"cell": {"a": 7.655, "b": 4.846, "c": 8.036, "beta": 100.86}, "sites": [["Cu", "2a", 0, 0, 0], ["P", "2c", 0, 0, 0.5], ["P", "4i", 0.3156, 0, 0.3164], ["O", "4i", 0.2056, 0, 0.4593], ["O", "4i", 0.2182, 0, 0.1395], ["O", "8j", 0.0597, 0.2438, 0.6523]], "relaxed_in": "r²SCAN", "starting_structure": "a calculated one from the Open Quantum Materials Database"}, "ground_state": {"method": "r²SCAN", "program": "dft", "energy_above_hull_meV_per_atom": 77, "magnetic_order": "none"}, "notes_on_the_results": {"notes": ["A vibration at Γ is imaginary, at 60i cm⁻¹, so the crystal would distort. That vibration's kinetic energy is 99% O.", "ε∞ is 2.75. What follows is for the undistorted crystal, and leaves out any vibration that stays imaginary with the long wave's own field. By the others, 1/ε∞ − 1/ε₀, as a mean over directions, is 0.192. The longitudinal polar modes that screen most lie between 58 and 160 meV. Of all this, only ε∞ counts as a value.", "Electrons, at Γ: the conductivity mass is 0.63, and α uses ⟨√m⟩² = 0.65. Summed over the polar modes, α is 1.98, and with a mean phonon of 92 meV the length √(ħ/2mω) is 8.0 Å. The polaron is bound by 186 meV, and its mass is 0.93. None of these numbers for the electrons counts as a value, since the crystal would distort.", "Holes, at a point near k = (0.02, 0.54, 0.49): the conductivity mass is 12, and α uses ⟨√m⟩² = 16. Summed over the polar modes, α is 9.69, and with a mean phonon of 92 meV the length √(ħ/2mω) is 1.6 Å. The polaron is bound by 1180 meV, and its mass is 2700. With the band's anisotropy, the coupling is taken to add to the polaron's mass as α = 11.37 would in a round band. By direction and band, the masses run from about 8.7 to 71 or more, so one mass stands for them only roughly. The polaron's binding and mass are unsure, since so strongly coupled a carrier may well trap itself and hop, which a large polaron's model doesn't describe. None of these numbers for the holes counts as a value, since the crystal would distort.", "The remaining notes are on the crystal's structure and ground state.", "The crystal's relaxation moved far from the starting structure."]}, "run_times": {"this_property": ["r²SCAN DFPT Γ-point phonons, permittivity and Born charges with their ground state (12 atoms, 108 k-points, further k-points of its own for the field's response): 60 s on 16 vCPUs (Intel Xeon).", "r²SCAN single point with band energies, 2 runs (12 atoms, 64 k-points): 10 s (bands at 1 k-point) and 18 s (bands at 105 k-points) on 4 vCPUs (Intel Xeon).", "r²SCAN single point with band energies (12 atoms, 64 k-points, bands at 393 k-points): 18 s on 16 vCPUs (Intel Xeon).", "Together these used 23 vCPU-minutes."]}}